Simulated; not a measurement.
{"formula": "TiP2O7", "space_group": "Pa-3", "property": "lattice thermal conductivity", "of": {"temperature_K": 300}, "method": {"name": "harmonic phonons by finite displacements in r²SCAN", "program": "Our DFT code for the forces and phonopy 4.13 for the interpolation, with our own scripts for the force constants and sums", "known_error": "In our tests of r²SCAN, 11 of 136 crystals with a measured structure had an imaginary mode, and in 7 crystals whose lowest mode was at 20i to 73i cm⁻¹, VASP's lay within 9 cm⁻¹ of it."}, "notes": ["The remaining notes are on the crystal's structure and ground state.", "A real form can lie above another if it is made at high pressure or temperature. DFT can also misrank two forms, as r²SCAN puts rutile above anatase, and hcp Co above bcc.", "In a wide-gap oxide of Ti, V, Nb, Ta, Mo or W, the gap in r²SCAN is typically 0 to 15% below the measured edge of absorption, by our tests."], "caution": "Some of these results are doubtful; see the notes after them.", "structure": {"cell": {"a": 8.142}, "sites": [["Ti", "4a", 0, 0, 0], ["P", "8c", 0.3883, 0.3883, 0.3883], ["O", "4b", 0.5, 0.5, 0.5], ["O", "24d", 0.0583, 0.7129, 0.4147]], "relaxed_in": "r²SCAN", "starting_structure": "a calculated one from the Materials Project"}, "values": {"conductivity_W_per_m_K": null}, "ground_state": {"method": "r²SCAN", "program": "our DFT code", "energy_above_hull_meV_per_atom": 26, "magnetic_order": "none"}, "notes_on_the_results": {"notes": ["No conductivity was calculated, since the Boltzmann equation needs every phonon to be real.", "There are imaginary modes at 3 of the 4 wavevectors that were calculated. The lowest calculated mode is 94i cm⁻¹ at R. It has 93% of its kinetic energy on O. O moves furthest. So the crystal would distort at 0 K, unless zero-point motion prevents it. Heat can make such a structure stable, which harmonic phonons can't show.", "The remaining notes are on the crystal's structure and ground state.", "The crystal lies 26 meV per atom above another structure of this formula, one built by analogy with a form of TiAs₂O₇, in space group P2_1/c."]}, "run_times": {"this_property": ["Our DFT code, r²SCAN single point (40 atoms, 32 k-points): 23 s on 4 vCPUs (AMD EPYC).", "Our DFT code, r²SCAN single point, 47 runs: from 19 s (40 atoms, 32 k-points) to 56 s (80 atoms, 16 k-points) on 16 vCPUs (AMD EPYC), summing to 29 min.", "Our DFT code, r²SCAN DFPT permittivity and Born charges with their ground state (40 atoms, 3×3×3 k-mesh, further k-points of its own for the field's response): 29 s on 16 vCPUs (AMD EPYC).", "phonopy, phonon spectrum and thermal properties from given force constants (40 atoms): 9 s on 4 vCPUs (Intel Xeon).", "phonopy, phonon density of states from given force constants (40 atoms): 2 s on 4 vCPUs (Intel Xeon).", "Together these used 7.8 vCPU-hours."]}}